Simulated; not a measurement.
{"formula": "Cs2MoO4", "space_group": "Pnma", "property": "electric field gradients and quadrupole couplings", "method": {"name": "r²SCAN", "program": "dft", "known_error": "In our tests on 74 crystals, 83 quadrupole couplings of various elements lay typically 10% from the measured ones, and within 25% four times in five, though small ones can be far off."}, "notes": ["The gradients are for atoms at rest. Vzz is the tensor's principal value of largest size. A coupling is the size of eQVzz/h, for the isotope's tabulated quadrupole moment Q (Stone, IAEA, INDC(NDS)-0833, 2021). A site's number counts its element's sites in the structure's order.", "The remaining notes are on the crystal's structure and ground state.", "In a wide-gap oxide of Ti, V, Nb, Ta, Mo or W, the gap in r²SCAN is typically 0 to 15% below the measured edge of absorption, by our tests."], "structure": {"cell": {"a": 8.543, "b": 6.539, "c": 11.626}, "sites": [["Cs", "4c", 0.0101, 0.25, 0.2058], ["Cs", "4c", 0.3299, 0.25, 0.9152], ["Mo", "4c", 0.2745, 0.25, 0.5785], ["O", "4c", 0.206, 0.25, 0.4344], ["O", "4c", 0.4811, 0.25, 0.5811], ["O", "8d", 0.2028, 0.0281, 0.6482]], "relaxed_in": "r²SCAN", "starting_structure": "a calculated one from the Materials Project"}, "values": {"sites": {"Cs1": {"Vzz_1e21_V_per_m2": -6.88, "asymmetry": 0.66, "isotope": "133Cs", "quadrupole_coupling_size_MHz": 0.57, "highest_NQR_line_MHz": 0.117}, "Cs2": {"Vzz_1e21_V_per_m2": 2.71, "asymmetry": 0.57, "isotope": "133Cs", "quadrupole_coupling_size_MHz": 0.225, "highest_NQR_line_MHz": 0.047}, "Mo": {"Vzz_1e21_V_per_m2": 1.34, "asymmetry": 0.42, "isotope": "95Mo", "quadrupole_coupling_size_MHz": 0.712, "highest_NQR_line_MHz": 0.207}, "O1": {"Vzz_1e21_V_per_m2": 1.16, "asymmetry": 0.31, "Vzz_axis": "towards a neighbouring Mo", "isotope": "17O", "quadrupole_coupling_size_MHz": 0.716, "highest_NQR_line_MHz": 0.211}, "O2": {"Vzz_1e21_V_per_m2": 0.83, "asymmetry": 0.59, "Vzz_axis": "towards a neighbouring Mo", "isotope": "17O", "quadrupole_coupling_size_MHz": 0.514, "highest_NQR_line_MHz": 0.146}, "O3": {"Vzz_1e21_V_per_m2": 1.02, "asymmetry": 0.73, "Vzz_axis": "towards a neighbouring Mo", "isotope": "17O", "quadrupole_coupling_size_MHz": 0.631, "highest_NQR_line_MHz": 0.175}}}, "ground_state": {"method": "r²SCAN", "program": "dft", "energy_above_hull_meV_per_atom": 0, "magnetic_order": "none"}, "notes_on_the_results": {"notes": ["By Löwdin's projections, O1's p orbital along the axis of Vzz holds 1.54 electrons, and the two across it 1.63 each on average; O2's p orbital along the axis of Vzz holds 1.54 electrons, and the two across it 1.63 each on average; O3's p orbital along the axis of Vzz holds 1.54 electrons, and the two across it 1.63 each on average. These counts move charge from anions to cations, so they compare only between sites with like neighbours, and to about 0.03 electron. In our tests an imbalance of under 0.2 electron followed the gradient poorly."]}, "run_times": {"this_property": ["r²SCAN single point with electric field gradients (28 atoms, 72 k-points): 11 s on 16 vCPUs (AMD EPYC).", "r²SCAN single point (28 atoms, 72 k-points): 19 s on 16 vCPUs (AMD EPYC).", "Together these used 8.0 vCPU-minutes."]}}